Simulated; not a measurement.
{"formula": "K2Sc2USe6", "space_group": "C2/m", "property": "refractive index and optical absorption", "method": {"name": "r²SCAN+rVV10 by independent particles, moved to HSE06's gap, without excitons, local fields, phonons or spin–orbit coupling", "program": "dft", "known_error": "We have no test on magnets, and in our tests on 54 other crystals with direct gaps over 1.2 eV, it missed the refractive index measured below the gap by 3% on average."}, "notes": ["Spin–orbit coupling, which is left out, splits a partly filled f shell, and may change the gap and this spectrum markedly.", "The onsets share the error of HSE06's gap. We have no test on such magnets, and in our tests on four magnetic dioxides of actinides HSE06 missed the measured gap by 0.3 eV on average.", "The remaining notes are on the crystal's structure and ground state.", "A partly filled 5f shell has several states in r²SCAN, and a calculation can end in one that is up to 0.1 eV per atom above the lowest, with another gap and another ranking of the magnetic orders.", "The ground state's moments on uranium are the spins alone, without the orbital moments that spin–orbit coupling brings. The real moments on uranium, and their order, may be quite different, or they may vanish.", "r²SCAN puts the filled 5f levels of uranium too high and the empty ones too low, so the real gap may be much wider than r²SCAN's.", "With spin–orbit coupling a gap in r²SCAN+rVV10 is usually too narrow, so it needn't be nearer the real one than the gap without.", "r²SCAN+rVV10 can choose the wrong magnetic order, or give one to a crystal that really has none."], "caution": "Some of these results are doubtful; see the notes after them.", "values": {"refractive_index_at_long_wavelengths": 2.28, "electronic_permittivity": 5.19, "refractive_index_at_589_nm": 2.42, "refractive_index_at_589_nm_by_polarisation": {"perpendicular to the ab plane": 2.21, "at 16° from b": 2.51, "at 16° from a": 2.53}, "birefringence_at_long_wavelengths": 0.227, "birefringence_at_589_nm": 0.32, "abbe_number": null, "onset_of_direct_absorption_at_1_per_μm_eV": 2.44, "onset_above_band_gap_eV": 0.1, "onset_of_direct_absorption_at_10_per_μm_eV": 3.52, "direct_absorption_at_589_nm_per_μm": 0, "efficiency_of_an_ideal_solar_cell_0.5_μm_thick_by_direct_absorption_percent": 9.4}, "structure": {"cell": {"a": 6.931, "b": 11.984, "c": 7.996, "beta": 106.4}, "sites": [["K", "4g", 0, 0.1649, 0], ["Sc", "4h", 0, 0.334, 0.5], ["U", "2c", 0, 0, 0.5], ["Se", "4i", 0.2817, 0, 0.3011], ["Se", "8j", 0.2374, 0.1715, 0.6978]], "relaxed_in": "r²SCAN+rVV10", "starting_structure": "a calculated one from the Alexandria database"}, "ground_state": {"method": "r²SCAN+rVV10", "program": "dft", "energy_above_hull_meV_per_atom": 2, "magnetic_order": "antiferromagnetic", "kind_of_order_is_decided_in_this_method": false}, "notes_on_the_results": {"notes": ["Every transition is moved up by 1.51 eV, which makes the least direct gap 2.40 eV, as in HSE06. The band gap in HSE06 is 2.35 eV, and without phonons nothing is absorbed between the two.", "The transition across r²SCAN+rVV10's least direct gap is forbidden or nearly so: its Kane energy 2|p|²/m is under 0.01 eV. The first transition at that point whose mean Kane energy is 1 eV or more lies 1.89 eV higher.", "Some polarisation reaches 1 per μm at 2.43 eV, and at 2.97 eV all of them do, a spread of 0.54 eV. The first polarisation lies at 35° from a and the last nearly perpendicular to the ab plane, 90° apart. In between, the strongest absorption falls back to 0.28 per μm, at 2.76 eV.", "Up to 9 eV, the mean ε₂, smoothed by 0.1 eV, has peaks of 1.2 at 3.1 eV, 8.8 at 4.6 eV and 6.9 at 6.7 eV.", "The mean index rises by 0.0872 from 656 to 486 nm, for an Abbe number of 16.3, which doesn't count, since the crystal absorbs at or near those wavelengths.", "Sunlight (AM1.5G) offers 8.2 mA/cm² above the band gap of 2.35 eV, of which a film 500 nm thick on a mirror, with no reflection at its front, absorbs 5.0 by direct transitions. With only the radiative loss of a perfect absorber with that gap, a film's efficiency would be 9.4%. That is as uncertain as the absorption near the edge.", "The shift exceeds the gap that it corrects, so the strength of the absorption near the edge is uncertain. Where that absorption is strong, the index is uncertain too, even at long wavelengths. In a magnet one shift for all transitions is crude, and those within an ion's own shell, which colour many such crystals, are missing. With uranium, spin–orbit coupling could lower the edge by anything from almost nothing to about 1.2 eV, and no value from this spectrum is corrected for that. If p, d or f levels of uranium form a band edge, spin–orbit coupling mixes them, which can brighten a weak or forbidden transition, though not one that parity forbids, and can shrink the spread between polarisations. r²SCAN+rVV10 misplaces the f levels of uranium, so the transitions from or to them are unreliable.", "The remaining notes are on the crystal's structure and ground state.", "The magnetic order is undecided, since the orders that were compared may have ended in different structures or states.", "The ground state's band edges weren't searched for again with spin–orbit coupling, so its gap with that may be too wide."]}, "run_times": {"this_property": ["HSE06 single point with band energies, 2 runs (22 atoms, 12 k-points, bands at 8 k-points, spin-polarised): 17 to 37 min each on 32 vCPUs.", "PBEsol+U single point, 2 runs (22 atoms, 6 k-points, spin-polarised): 32 s to 7.1 min each on 4 vCPUs (Intel Xeon).", "PBEsol+U search for the lowest filling of the orbitals (22 atoms, 6 k-points, spin-polarised, light settings): 7.7 min on 4 vCPUs (Intel Xeon).", "r²SCAN+rVV10 single point with independent-particle optics, with its SCF unconverged, 2 runs (22 atoms, 72 k-points, spin-polarised): 20 min (156 empty bands) and 20 min (1 k-point for the optics, 79 empty bands) on 16 vCPUs (Intel Xeon).", "r²SCAN+rVV10 single point with independent-particle optics, 2 runs (22 atoms, 72 k-points, spin-polarised): 34 min (1 k-point for the optics, 79 empty bands) and 34 min (156 empty bands, k·p interpolation between the k-points) on 32 vCPUs.", "Together these used 76 vCPU-hours."]}}